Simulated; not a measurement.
{"formula": "AuRh2S4", "space_group": "Fd-3m", "property": "Mössbauer parameters", "of": {"nucleus": "197Au"}, "method": {"name": "r²SCAN", "program": "dft", "known_error": "In our tests on ten salts, and no alloy, its splittings missed the measured ones by 0.4 mm/s on average, and by as much where they were small."}, "notes": ["The parameters are for atoms at rest. They are calculated with harder PAW data than usual. Velocities are for the γ ray of 77.3 keV.", "The values leave out spin–orbit coupling."], "values": {"sites": {"Au": {"isomer_shift_mm_per_s": null, "quadrupole_splitting_mm_per_s": 0}}}, "structure": {"origin_choice": 2, "cell": {"a": 10.034}, "sites": [["Au", "8a", 0.125, 0.125, 0.125], ["Rh", "16d", 0.5, 0.5, 0.5], ["S", "32e", 0.2646, 0.2646, 0.2646]], "relaxed_in": "r²SCAN", "starting_structure": "a guess, made by putting other elements into another crystal's structure, and relaxing or resizing it with learned potentials"}, "ground_state": {"method": "r²SCAN", "program": "dft", "energy_above_hull_meV_per_atom": 70, "magnetic_order": "none"}, "notes_on_the_results": {"notes": ["At Au the isomer shift comes out as −0.59 mm/s.", "By Löwdin's projections, Au's d orbitals hold 9.59 electrons. These counts move charge from anions to cations, so they compare only between sites with like neighbours, and to about 0.03 electron.", "The isomer shift is against a source in Pt, from the density at the nucleus by a straight line that is fitted to the measured shifts of 12 sites. It misses those by nearly a fifth of their range, so the shift isn't given as a value."]}, "run_times": {"this_property": ["r²SCAN single point with electric field gradients, 2 runs (14 atoms, 800 eV cutoff): 25 s (7×7×7 k-mesh) and 39 s (9×9×9 k-mesh) on 4 vCPUs (Intel Xeon).", "r²SCAN single point (14 atoms, 7×7×7 k-mesh): 15 s on 4 vCPUs (Intel Xeon).", "Together these used 5.3 vCPU-minutes."]}}